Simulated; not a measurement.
{"formula": "Ba2Cu3O5", "space_group": "Cmmm", "property": "lattice thermal conductivity", "of": {"temperature_K": 300}, "method": {"name": "the phonons' Boltzmann equation with three-phonon, four-phonon and isotope scattering but none by spins, and wave-like tunnelling between branches, on forces from r²SCAN", "program": "The DFT code, phono3py 4.13 and FourPhonon 1.3, with our own scripts for the force constants", "known_error": "In our test of r²SCAN near 300 K on 44 crystals that are bonded in three dimensions, it lay typically 13% above single crystals' measured values and 50% above polycrystals', and one in ten was off by a factor of 2. None of those was a metal or a magnet, or held hydrogen."}, "notes": ["The crystal is taken as perfectly ordered, and any mixing of its elements on one kind of site, as in a solid solution, would usually lower the conductivity, and greatly if their masses differ widely.", "The conductivity is a mean over directions, for the perfect lattice as it is at 0 K, whether or not that survives to this temperature.", "The force constants were fitted to the forces in 64 randomly displaced supercells, with Born charges found by perturbation theory with PBEsol+U, on the crystal as relaxed in that, with a U of 7 eV on Cu.", "The strongest bonds set the cubic forces' share, which says little of a loosely held atom.", "The carriers' medians are weighted by the heat that each mode carries, and that of the free path needn't be the product of the other two. These medians follow whichever modes still carry the heat, so more scattering can raise them.", "The carriers' speed along a direction is only its part that way, and the figures that name no direction are of the mean.", "Branches are counted from the lowest at each wavevector.", "The phonons' mesh has 1,014 wavevectors, and a listed mode's share of the heat is that of all its equivalent wavevectors together. The modes nearest Γ also stand for the longer waves that the mesh misses, so their shares, and those of the lowest frequencies, depend on the mesh.", "Tunnelling between branches is in the conductivity, and is left out of the shares of the heat and of the medians.", "The grains' walls are taken to scatter every phonon. The values by axis within one grain have the bulk crystal's tunnelling.", "An element's sites are numbered in the order in which the structure lists them.", "The heat capacity and the diffusivity too are the vibrations' alone.", "Wavevectors q are in the reciprocal axes of the conventional cell. After ≡ comes the shortest equivalent one.", "The remaining notes are on the crystal's structure and ground state.", "r²SCAN can choose the wrong magnetic order, or give one to a crystal that really has none."], "caution": "The crystal's structure or ground state is in some doubt; see the notes after the results.", "values": {"conductivity_W_per_m_K": 5.0, "conductivity_by_axis_W_per_m_K": {"a": 7.0, "b": 4.9, "c": 3.0}, "isotopically_pure_conductivity_W_per_m_K": 5.0, "conductivity_in_100_nm_grains_W_per_m_K": 3.5, "conductivity_by_axis_within_one_100_nm_grain_W_per_m_K": {"a": 5.1, "b": 3.0, "c": 2.3}, "frequency_below_which_heat_is_carried_in_100_nm_grains_cm-1": {"50%": 85, "90%": 251}, "percent_of_heat_by_the_lowest_three_branches_in_100_nm_grains": 46, "lattice_thermal_diffusivity_mm2_per_s": 2.1, "isochoric_heat_capacity_MJ_per_m3_K": 2.38, "heat_carriers": {"median_free_path_nm": 24, "median_speed_km_per_s": 2.8, "median_lifetime_ps": 8.0, "percent_of_heat_capacity_that_carries_half_the_heat": 0.9}, "heat_carriers_along_the_best_direction": {"median_speed_km_per_s": 2.3, "median_lifetime_ps": 5.9, "percent_of_heat_capacity_that_carries_half_the_heat": 1.2}, "heat_carriers_along_the_worst_direction": {"median_speed_km_per_s": 1.7, "median_lifetime_ps": 7.0, "percent_of_heat_capacity_that_carries_half_the_heat": 0.8}, "frequency_below_which_heat_is_carried_cm-1": {"50%": 58, "90%": 221}, "percent_of_heat_by_frequency_cm-1": {"0 to 50": 42, "50 to 100": 28, "100 to 150": 9, "150 to 200": 8, "200 to 250": 6, "250 to 300": 3, "over 300": 4}, "percent_of_heat_by_branch": {"1": 17, "2": 28, "3": 18, "4": 5, "5": 6, "6": 2, "7 to 30": 25}, "modes_that_carry_the_most_heat": [{"branch": 2, "at": "q = (0, 1/3, 0)", "equivalent_wavevectors": 2, "frequency_cm-1": 21, "speed_km_per_s": 3.6, "lifetime_ps": 280, "percent_of_heat": 6.8}, {"branch": 2, "at": "q = (1/13, 0, 0)", "equivalent_wavevectors": 2, "frequency_cm-1": 23, "speed_km_per_s": 3.5, "lifetime_ps": 210, "percent_of_heat": 6.0}, {"branch": 3, "at": "q = (1/13, 1/3, 0)", "equivalent_wavevectors": 4, "frequency_cm-1": 54, "speed_km_per_s": 5.8, "lifetime_ps": 24, "percent_of_heat": 3.0}, {"branch": 3, "at": "q = (0, 1/3, 0)", "equivalent_wavevectors": 2, "frequency_cm-1": 36, "speed_km_per_s": 6.2, "lifetime_ps": 31, "percent_of_heat": 2.3}, {"branch": 1, "at": "q = (1/13, 0, 1/13)", "equivalent_wavevectors": 4, "frequency_cm-1": 27, "speed_km_per_s": 3.2, "lifetime_ps": 57, "percent_of_heat": 2.3}, {"branch": 3, "at": "q = (0, 0, 1/13)", "equivalent_wavevectors": 2, "frequency_cm-1": 31, "speed_km_per_s": 4.5, "lifetime_ps": 38, "percent_of_heat": 1.8}, {"branch": 3, "at": "q = (0, 1/3, 1/13)", "equivalent_wavevectors": 4, "frequency_cm-1": 42, "speed_km_per_s": 4.8, "lifetime_ps": 20, "percent_of_heat": 1.7}, {"branch": 3, "at": "q = (1/13, 1/3, 1/13)", "equivalent_wavevectors": 8, "frequency_cm-1": 57, "speed_km_per_s": 4.6, "lifetime_ps": 12, "percent_of_heat": 1.7}], "heat_capacity_weighted_anharmonic_linewidth_percent_of_frequency": 2.8, "cubic_forces_at_classical_thermal_displacements_percent_of_harmonic": 19, "four_phonon_percent_of_heat_carrying_phonons_scattering": 6, "tunnelling_percent_of_conductivity": 7}, "structure": {"cell": {"a": 3.975, "b": 19.5, "c": 3.856}, "sites": [["Ba", "4i", 0, 0.1032, 0], ["Cu", "2c", 0.5, 0, 0.5], ["Cu", "4j", 0, 0.3017, 0.5], ["O", "2d", 0, 0, 0.5], ["O", "4j", 0, 0.2054, 0.5], ["O", "4j", 0, 0.3999, 0.5]], "relaxed_in": "r²SCAN", "starting_structure": "a calculated one from the Alexandria database"}, "ground_state": {"method": "r²SCAN", "program": "dft", "energy_above_hull_meV_per_atom": 29, "magnetic_order": "antiferromagnetic"}, "notes_on_the_results": {"notes": ["The forces are those of the antiferromagnetic state that was calculated, at 0 K. Its spins then have less symmetry than the crystal, so the fit averages the force constants over their domains, and misses the harmonic forces by 2.2%. Heat that the spins carry is left out, and so is their scattering of phonons. That scattering would lower the lattice's part, above all where the spins are disordered. In our test at 300 K, MnF₂, MnO and MnTe, and NiO and Fe₂O₃ with a U, came out at 0.7 to 1.4 times their measured conductivities, but Cr₂O₃ at 3.4 times.", "The conductivity would be 7% higher without four-phonon scattering, and 2% lower in the relaxation-time approximation.", "Our own correction for the longest sound waves, which phono3py's mesh samples poorly, gives 13% of the conductivity.", "Tunnelling isn't calculated again for the mean values without four-phonon scattering, with one isotope of each element and in grains, but is held at 0.37 W/(m K).", "By the fitted force constants, the lowest optical mode at Γ is 55 cm⁻¹, moving the atoms mostly along c, with 69% of its kinetic energy on Ba, 16% on Cu (16% on Cu2) and 15% on O (12% on O3); and the lowest mode of the waves that double the cell, at the zone-boundary point q = (1, 0, 0) ≡ (0, 1, 0), is 26 cm⁻¹, moving the atoms mostly along c, with 58% of its kinetic energy on Ba, 26% on Cu (15% on Cu1 and 12% on Cu2) and 15% on O. Under 40 cm⁻¹ the fit can be off by tens of cm⁻¹, and can hide a weak instability.", "A separate calculation of its harmonic spectrum, by frozen waves, found no imaginary mode at its own wavevectors.", "The remaining notes are on the crystal's structure and ground state.", "Learned potentials relaxed some other structures of this formula and put them higher, and DFT didn't calculate them, so one may still be lower.", "Without a U, the gap in r²SCAN of a compound with moments on an open d shell can be several times too narrow."]}, "run_times": {"this_property": ["Drawing of randomly displaced supercells: 2 s on 4 vCPUs (Intel Xeon).", "r²SCAN single point, 68 runs (spin-polarised): from 21 s (60 atoms, 6 k-points) to 2.0 min (100 atoms, 12 k-points) on 16 vCPUs (AMD EPYC), summing to 62 min.", "PBEsol+U single point, 4 runs (20 atoms, spin-polarised): from 11 s (24 k-points, light settings) to 20 s (30 k-points) on 4 vCPUs (AMD EPYC), summing to 58 s.", "PBEsol+U single point, 2 runs (20 atoms, spin-polarised): 12 s (192 k-points) and 14 s (147 k-points) on 16 vCPUs (AMD EPYC).", "PBEsol+U search for the lowest filling of the orbitals, 2 runs (20 atoms, 12 k-points, spin-polarised, light settings): 9 to 18 s each on 4 vCPUs (AMD EPYC).", "PBEsol+U relaxation (20 atoms, 72 k-points, spin-polarised, 5 steps): 17 s on 16 vCPUs (AMD EPYC).", "PBEsol+U single point with band energies, 3 runs (20 atoms, 147 k-points, spin-polarised): from 14 s (bands at 15 k-points) to 36 s (bands at 119 k-points) on 16 vCPUs (AMD EPYC), summing to 67 s.", "PBEsol+U DFPT permittivity and Born charges with their ground state (20 atoms, 96 k-points, 576-point k-mesh for the field's response in a reduced basis, spin-polarised): 5.4 min on 32 vCPUs (AMD EPYC).", "phono3py and FourPhonon, phonon Boltzmann transport with three-phonon scattering and randomly sampled four-phonon processes, after a fit of force constants to given forces (10 atoms, 1,014 three-phonon q-points): 4.9 min on 16 vCPUs (AMD EPYC).", "Together these used 21 vCPU-hours."]}}